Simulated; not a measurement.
{"formula": "Ba6Mg7H26", "space_group": "Immm", "property": "electronic permittivity and Born charges", "method": {"name": "HSE06 perturbation theory, with the ions held, on the structure from r²SCAN", "program": "dft", "known_error": "In our tests of HSE06 on 19 crystals without moments, the electronic permittivity was typically 2% from the measured one, and at worst 35% too low."}, "notes": ["The indices and the reflectance, at normal incidence, hold well below the gap and above the vibrations, and the polarisability is by Clausius and Mossotti's relation. A single permittivity is a mean over directions, and the single index and the reflectance follow from the mean electronic permittivity. The principal indices are listed lowest first, and the birefringence is their spread.", "Tensors have x along a and y in the plane of a and b, and a Born tensor is that of the atom at its site's listed position, with a row for each direction of the field. An element's sites are numbered in the structure's order.", "The structure's stability wasn't tested in HSE06.", "The remaining notes are on the crystal's structure and ground state.", "The gap in r²SCAN is typically 20 to 30% too narrow, by our tests."], "structure": {"cell": {"a": 5.779, "b": 11.901, "c": 14.907}, "sites": [["Ba", "4i", 0, 0, 0.144], ["Ba", "8l", 0, 0.2407, 0.3525], ["Mg", "2b", 0, 0.5, 0.5], ["Mg", "4f", 0.2546, 0.5, 0], ["Mg", "4g", 0, 0.2415, 0], ["Mg", "4j", 0.5, 0, 0.2813], ["H", "4i", 0, 0, 0.4108], ["H", "4j", 0.5, 0, 0.129], ["H", "4j", 0.5, 0, 0.4132], ["H", "8l", 0, 0.2244, 0.127], ["H", "8n", 0.2497, 0.1147, 0], ["H", "8n", 0.2645, 0.3378, 0], ["H", "16o", 0.2311, 0.3878, 0.2455]], "relaxed_in": "r²SCAN", "starting_structure": "a calculated one from the Materials Project"}, "values": {"electronic_permittivity": 4.09, "refractive_index": 2.02, "principal_refractive_indices": [2.011, 2.021, 2.035], "birefringence": 0.024, "reflectance_below_the_gap": 0.114, "electronic_polarisability_Å3_per_formula_unit": 62.1, "electronic_permittivity_tensor": [[4.14, 0, 0], [0, 4.09, 0], [0, 0, 4.04]], "born_charges_e": [{"site": "Ba1", "mean": 2.17, "tensor": [[2.34, 0, 0], [0, 2.09, 0], [0, 0, 2.07]]}, {"site": "Ba2", "mean": 2.45, "tensor": [[2.44, 0, 0], [0, 2.45, 0.03], [0, 0.01, 2.47]]}, {"site": "Mg1", "mean": 1.71, "tensor": [[1.9, 0, 0], [0, 1.57, 0], [0, 0, 1.67]]}, {"site": "Mg2", "mean": 1.8, "tensor": [[1.9, 0, 0], [0, 1.93, 0], [0, 0, 1.56]]}, {"site": "Mg3", "mean": 1.76, "tensor": [[1.82, 0, 0], [0, 1.83, 0], [0, 0, 1.63]]}, {"site": "Mg4", "mean": 1.9, "tensor": [[1.83, 0, 0], [0, 1.8, 0], [0, 0, 2.08]]}, {"site": "H1", "mean": -1.0, "tensor": [[-0.98, 0, 0], [0, -1.07, 0], [0, 0, -0.95]]}, {"site": "H2", "mean": -1.06, "tensor": [[-1.12, 0, 0], [0, -0.95, 0], [0, 0, -1.11]]}, {"site": "H3", "mean": -0.99, "tensor": [[-0.98, 0, 0], [0, -0.76, 0], [0, 0, -1.23]]}, {"site": "H4", "mean": -1.04, "tensor": [[-1.15, 0, 0], [0, -0.97, 0], [0, 0, -1.01]]}, {"site": "H5", "mean": -1.07, "tensor": [[-1.14, 0.08, 0], [0.08, -1.08, 0], [0, 0, -1.01]]}, {"site": "H6", "mean": -0.99, "tensor": [[-0.95, -0.04, 0], [-0.06, -1.13, 0], [0, 0, -0.89]]}, {"site": "H7", "mean": -1.03, "tensor": [[-1.04, 0.05, 0.01], [0.04, -1.05, -0.08], [0.05, -0.08, -0.99]]}]}, "ground_state": {"method": "r²SCAN", "program": "dft", "energy_above_hull_meV_per_atom": 0, "magnetic_order": "none"}, "run_times": {"this_property": ["HSE06 single point (39 atoms, 9 k-points): 13 s on 16 vCPUs (AMD EPYC).", "HSE06 DFPT permittivity and Born charges with their ground state (39 atoms, 9 k-points, further k-points of its own for the field's response): 2.0 min on 32 vCPUs (Intel Xeon).", "Together these used 69 vCPU-minutes."]}}